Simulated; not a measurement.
{"material": "Tl(0001) on LaAlO₃(10−10) (rhombohedral perovskite structure)", "family": "metal films on oxides and halides", "design": {"metal": "Tl(0001)", "substrate": "LaAlO3(10-10)"}, "interface": "Tl(0001) on LaAlO₃(10−10) (rhombohedral perovskite structure)", "metal_structure": "hcp", "model": "A clean film on a clean face, at 0 K. It is strained to a common cell with at least six of its atoms to a layer, and never to a smaller one or a multiple of that, even where the two lattices match, so it usually meets the face at many different sites. The work of adhesion is the work to part them, or twice the metal's surface energy if that is less. The contact angle follows from it by the Young–Dupré equation.", "method": "r²SCAN+rVV10 with PAW at 450 eV, in the DFT code. The learned potential PET-MAD searched for the face's reconstruction and the film's placing, and DFT relaxed the lowest that it found, with the ceramic's lower half held and the film's outer layers rigid. There is no dipole correction. Each material's crystal and surface energy, and an insulator's band edges, were calculated once beforehand, and aren't among this design's timed runs.", "check_against_measurements": {"summary": "The work of adhesion was compared with published wetting, mostly read at second hand (Harding 1970, Ogino 1973, Li 1992, Gladkikh 2015, and others). Nearly all is of liquid drops, whose works were divided by 0.78, the median ratio of the liquids' measured tensions to the calculated surface energies. On 46 pairs, changes were 0.73 J/m² off, against 0.84 for predicting none, but changes of substrate alone were no better than predicting none, and Fe, Co and Ni on silica came out about 1 J/m² too low. So the least change is supported only for a change of metal. A single contact angle, fitted to all pairs, does better, at 0.60. Pairs that reacted in the laboratory were left out, though some are allowed here, such as Ti on MgO. The angle was not scored, and the height and the barrier are unchecked. Three pairs that were found later, on Y₂O₃ and BaTiO₃, were missed by 0.4 to 0.6 J/m², and leave those figures nearly as they are. Only 16 of the listed crystals were compared, so the rest are unchecked, as are films of Sb, Bi and compounds.", "properties": {"work of adhesion": {"bar": "missed, with an error in a change of 0.73 J/m² where at most 0.45 was allowed, and 73% of signs right where 80% were needed", "least_change_taken_as_resolved": "0.8 J/m²"}}, "failed": {"a work of adhesion's change between two substrates": "an error in a change of 0.68 J/m², against a bar of 0.45 and 0.60 for predicting no change"}}, "known_limit": "The work to part is the strained film's, while the metal's surface energy is the unstrained one. The contact angle, the cap on the work of adhesion and any interface energy therefore mix the two, and may be biased where the strain changes the film's area by over 5%, as it does in this cell. The size of that bias wasn't calculated.", "warnings": ["To fit the cell, the film is strained by over 7% in one direction, far more than a thick film would hold. The work to part is that strained film's, while the metal's surface energy, which sets the contact angle and caps the work of adhesion, is the unstrained one."], "work_of_adhesion_J_per_m2": 0.5, "work_to_part_J_per_m2": 0.5, "work_to_part_before_sides_relax_J_per_m2": 0.55, "work_to_part_by_PET_MAD_J_per_m2": 0.39, "given_back_as_sides_relax_J_per_m2": {"film": 0.03, "ceramic": 0.02}, "contact_angle_degrees": 86, "metal_surface_energy_J_per_m2": 0.47, "ceramic_surface_energy_mean_of_both_faces_J_per_m2": 1.86, "first_layer_above_highest_ceramic_atom_angstrom": 2.23, "first_layer_to_nearest_ceramic_atom": {"Tl–O": {"least_angstrom": 2.47, "mean_angstrom": 3.24, "film_atoms": 12, "film_atoms_near_the_least": 4, "near_means_within_angstrom": 0.35}, "Tl–La": {"least_angstrom": 3.53, "mean_angstrom": 3.95, "film_atoms": 12, "film_atoms_near_the_least": 4, "near_means_within_angstrom": 0.35}, "Tl–Al": {"least_angstrom": 3.72, "mean_angstrom": 4.1, "film_atoms": 12, "film_atoms_near_the_least": 4, "near_means_within_angstrom": 0.35}}, "in_the_top_angstrom_of_a_cell_of_the_bare_face": "2 O and 2 La", "area_angstrom2": 140.0, "film_principal_strains": [0.082, 0.0229], "angle_as_laid_between_film_shortest_in_plane_bond_and_face_shortest_repeat_degrees": 0.0, "k_mesh": [3, 2, 1], "electron_barrier_with_HSE06_edges_eV": 1.44, "ceramic_HSE06_gap_on_its_mesh_eV": 5.29, "barrier_range_over_the_middle_atoms_eV": 0.24, "barrier_definition": "The bulk's HSE06 conduction edge, lined up on the electrostatic potential at the slab's middle atoms, less the slab's r²SCAN+rVV10 Fermi level. The range is the span of those atoms' line-ups. That span is between single sites of a thin, relaxed slab, and isn't the mean's error. In 173 test designs the innermost atoms alone moved the mean by at most about 0.25 eV.", "bulk_HSE06_and_r2SCAN_edges_seconds_on_16_CPUs": 36, "crystals": ["LaAlO₃ is indexed in R-3c, with a = 5.353 Å, c = 13.077 Å, as DFT relaxed it. It started from the Crystallography Open Database's entry 1521190, which PET-MAD relaxed first."], "structure_relaxed_by_PET_MAD": {"cell_angstrom": [[-4.056, 9.908, 0.0], [-12.102, -4.954, 0.0], [0.0, 0.0, 30.932]], "elements": ["O", "O", "O", "O", "O", "O", "La", "La", "La", "La", "Al", "Al", "Al", "Al", "O", "O", "O", "O", "O", "O", "O", "O", "O", "O", "O", "O", "La", "La", "La", "La", "Al", "Al", "Al", "Al", "O", "O", "O", "O", "O", "O", "O", "O", "O", "O", "O", "O", "La", "La", "La", "La", "Al", "Al", "Al", "Al", "O", "O", "O", "O", "O", "O", "O", "O", "O", "O", "O", "O", "La", "La", "La", "La", "Al", "Al", "Al", "Al", "O", "O", "O", "O", "O", "O", "O", "O", "O", "O", "O", "O", "La", "La", "La", "La", "Al", "Al", "Al", "Al", "O", "O", "O", "O", "O", "O", "O", "O", "O", "O", "O", "O", "La", "La", "La", "La", "Al", "Al", "Al", "Al", "O", "O", "O", "O", "O", "O", "Tl", "Tl", "Tl", "Tl", "Tl", "Tl", "Tl", "Tl", "Tl", "Tl", "Tl", "Tl", "Tl", "Tl", "Tl", "Tl", "Tl", "Tl", "Tl", "Tl", "Tl", "Tl", "Tl", "Tl", "Tl", "Tl", "Tl", "Tl", "Tl", "Tl", "Tl", "Tl", "Tl", "Tl", "Tl", "Tl", "Tl", "Tl", "Tl", "Tl", "Tl", "Tl", "Tl", "Tl", "Tl", "Tl", "Tl", "Tl"], "positions_angstrom": [[-9.143, -3.412, 5.501], [-11.171, 1.542, 5.501], [-4.887, 3.45, 5.5], [-6.915, 8.405, 5.5], [-2.165, 1.704, 6.619], [-4.193, 6.659, 6.619], [-11.232, 6.929, 6.414], [-9.204, 1.975, 6.414], [-1.154, -0.43, 6.414], [-3.182, 4.524, 6.414], [-4.099, -1.662, 6.667], [-6.127, 3.293, 6.667], [-14.195, 5.744, 6.666], [-12.167, 0.79, 6.666], [-8.427, -0.256, 6.62], [-10.455, 4.698, 6.62], [-12.676, -0.862, 6.94], [-14.704, 4.093, 6.94], [-5.618, -0.837, 6.94], [-7.646, 4.117, 6.94], [-6.52, 1.701, 7.312], [-8.548, 6.655, 7.312], [-11.534, -3.302, 7.31], [-13.562, 1.652, 7.31], [-11.018, 1.032, 8.05], [-13.046, 5.987, 8.05], [-4.028, 1.285, 8.011], [-6.056, 6.24, 8.011], [-10.05, -1.262, 8.011], [-12.078, 3.692, 8.011], [-1.026, 2.49, 7.869], [-3.054, 7.444, 7.869], [-7.066, -0.016, 7.87], [-9.094, 4.938, 7.87], [-3.108, -1.03, 8.05], [-5.136, 3.924, 8.05], [-7.554, -1.738, 8.636], [-9.582, 3.216, 8.636], [-2.582, 3.373, 8.636], [-4.61, 8.328, 8.636], [-1.46, 0.888, 8.992], [-3.488, 5.842, 8.992], [-8.498, 0.82, 8.993], [-10.526, 5.774, 8.993], [-5.961, 0.223, 9.473], [-7.989, 5.178, 9.473], [-11.146, -4.558, 9.594], [-13.174, 0.396, 9.594], [-9.148, 7.82, 9.595], [-7.12, 2.866, 9.595], [-12.11, 6.608, 9.596], [-10.082, 1.654, 9.596], [-2.006, -0.817, 9.596], [-4.034, 4.137, 9.596], [-12.173, -1.861, 9.473], [-14.201, 3.093, 9.473], [-4.518, 2.408, 10.194], [-6.546, 7.362, 10.194], [-9.612, -2.408, 10.194], [-11.64, 2.546, 10.194], [-10.579, 0.062, 10.486], [-12.616, 5.019, 10.484], [-3.482, -0.04, 10.483], [-5.505, 4.919, 10.486], [-2.966, 4.352, 11.171], [-5.007, 9.306, 11.192], [-8.004, -0.381, 11.02], [-10.032, 4.577, 11.018], [-1.948, 2.09, 11.02], [-3.974, 7.045, 11.019], [-5.052, 0.819, 11.062], [-7.081, 5.777, 11.061], [-11.104, -1.653, 11.061], [-13.133, 3.303, 11.061], [-7.15, -2.71, 11.189], [-9.17, 2.248, 11.174], [-11.643, -3.348, 11.697], [-13.664, 1.607, 11.688], [-6.62, 1.657, 11.692], [-8.65, 6.613, 11.694], [-5.548, -0.747, 12.014], [-7.572, 4.208, 11.997], [-12.551, -0.878, 11.997], [-14.59, 4.071, 12.01], [-10.018, -1.429, 12.652], [-12.046, 3.534, 12.635], [-3.058, -1.229, 12.597], [-5.077, 3.733, 12.59], [-13.147, 6.158, 12.603], [-11.111, 1.208, 12.596], [-16.14, 4.936, 12.802], [-14.096, -0.011, 12.773], [-6.043, -2.451, 12.8], [-8.068, 2.505, 12.774], [-4.113, 1.414, 12.638], [-6.149, 6.372, 12.652], [-8.583, 0.795, 13.372], [-10.617, 5.748, 13.394], [-1.557, 0.827, 13.411], [-3.568, 5.79, 13.364], [-2.431, 3.354, 13.684], [-4.474, 8.293, 13.731], [-7.478, -1.628, 13.732], [-9.498, 3.326, 13.692], [-6.707, 2.788, 14.046], [-8.727, 7.718, 14.067], [-11.989, -2.067, 14.231], [-14.008, 2.856, 14.231], [-5.994, 0.534, 14.23], [-7.996, 5.438, 14.231], [-8.988, -0.794, 14.003], [-11.008, 4.145, 13.986], [-2.952, 1.722, 13.994], [-4.966, 6.639, 14.0], [-10.923, -4.2, 14.062], [-12.932, 0.748, 14.042], [-3.984, 1.154, 15.244], [-5.912, 5.884, 15.23], [-10.188, -0.946, 15.233], [-12.182, 3.912, 15.216], [-13.427, 7.537, 17.431], [-17.526, 8.213, 17.493], [-7.496, 10.303, 17.494], [-11.42, 10.505, 17.498], [-14.956, 10.756, 17.041], [-18.921, 11.639, 17.49], [-9.113, 13.735, 16.915], [-12.755, 13.978, 17.477], [-12.13, 4.38, 17.568], [-15.865, 5.062, 17.098], [-6.262, 7.171, 17.466], [-9.78, 7.463, 17.034], [-11.519, 6.58, 20.086], [-15.479, 7.117, 20.028], [-5.509, 9.17, 20.099], [-9.383, 9.405, 20.05], [-13.104, 9.787, 20.076], [-16.82, 10.438, 19.978], [-7.085, 12.443, 20.096], [-10.639, 12.727, 19.938], [-14.307, 13.019, 20.102], [-14.14, 3.807, 20.074], [-8.423, 15.634, 20.058], [-8.01, 6.13, 20.065], [-13.515, 7.787, 22.674], [-17.216, 8.2, 22.674], [-7.463, 10.264, 22.674], [-11.165, 10.677, 22.674], [-14.867, 11.09, 22.674], [-18.568, 11.503, 22.674], [-8.815, 13.567, 22.674], [-12.517, 13.98, 22.674], [-12.163, 4.484, 22.674], [-15.864, 4.897, 22.674], [-6.111, 6.961, 22.674], [-9.813, 7.374, 22.674], [-11.83, 6.548, 25.432], [-15.532, 6.961, 25.432], [-5.779, 9.026, 25.432], [-9.48, 9.438, 25.432], [-13.182, 9.851, 25.432], [-16.884, 10.264, 25.432], [-7.131, 12.328, 25.432], [-10.832, 12.741, 25.432], [-14.534, 13.154, 25.432], [-14.18, 3.658, 25.432], [-8.483, 15.631, 25.432], [-8.129, 6.136, 25.432]]}, "structure_relaxed_by_DFT": {"cell_angstrom": [[-4.056, 9.908, 0.0], [-12.102, -4.954, 0.0], [0.0, 0.0, 30.932]], "elements": ["O", "O", "O", "O", "O", "O", "La", "La", "La", "La", "Al", "Al", "Al", "Al", "O", "O", "O", "O", "O", "O", "O", "O", "O", "O", "O", "O", "La", "La", "La", "La", "Al", "Al", "Al", "Al", "O", "O", "O", "O", "O", "O", "O", "O", "O", "O", "O", "O", "La", "La", "La", "La", "Al", "Al", "Al", "Al", "O", "O", "O", "O", "O", "O", "O", "O", "O", "O", "O", "O", "La", "La", "La", "La", "Al", "Al", "Al", "Al", "O", "O", "O", "O", "O", "O", "O", "O", "O", "O", "O", "O", "La", "La", "La", "La", "Al", "Al", "Al", "Al", "O", "O", "O", "O", "O", "O", "O", "O", "O", "O", "O", "O", "La", "La", "La", "La", "Al", "Al", "Al", "Al", "O", "O", "O", "O", "O", "O", "Tl", "Tl", "Tl", "Tl", "Tl", "Tl", "Tl", "Tl", "Tl", "Tl", "Tl", "Tl", "Tl", "Tl", "Tl", "Tl", "Tl", "Tl", "Tl", "Tl", "Tl", "Tl", "Tl", "Tl", "Tl", "Tl", "Tl", "Tl", "Tl", "Tl", "Tl", "Tl", "Tl", "Tl", "Tl", "Tl", "Tl", "Tl", "Tl", "Tl", "Tl", "Tl", "Tl", "Tl", "Tl", "Tl", "Tl", "Tl"], "positions_angstrom": [[-9.143, -3.412, 5.501], [-11.171, 1.542, 5.501], [-4.887, 3.45, 5.5], [-6.915, 8.405, 5.5], [-2.165, 1.704, 6.619], [-4.193, 6.659, 6.619], [-11.232, 6.929, 6.414], [-9.204, 1.975, 6.414], [-1.154, -0.43, 6.414], [-3.182, 4.524, 6.414], [-4.099, -1.662, 6.667], [-6.127, 3.293, 6.667], [-14.195, 5.744, 6.666], [-12.167, 0.79, 6.666], [-8.427, -0.256, 6.62], [-10.455, 4.698, 6.62], [-12.676, -0.862, 6.94], [-14.704, 4.093, 6.94], [-5.618, -0.837, 6.94], [-7.646, 4.117, 6.94], [-6.52, 1.701, 7.312], [-8.548, 6.655, 7.312], [-11.534, -3.302, 7.31], [-13.562, 1.652, 7.31], [-11.018, 1.032, 8.05], [-13.046, 5.987, 8.05], [-4.028, 1.285, 8.011], [-6.056, 6.24, 8.011], [-10.05, -1.262, 8.011], [-12.078, 3.692, 8.011], [-1.026, 2.49, 7.869], [-3.054, 7.444, 7.869], [-7.066, -0.016, 7.87], [-9.094, 4.938, 7.87], [-3.108, -1.03, 8.05], [-5.136, 3.924, 8.05], [-7.554, -1.738, 8.636], [-9.582, 3.216, 8.636], [-2.582, 3.373, 8.636], [-4.61, 8.328, 8.636], [-1.46, 0.888, 8.992], [-3.488, 5.842, 8.992], [-8.498, 0.82, 8.993], [-10.526, 5.774, 8.993], [-5.961, 0.223, 9.473], [-7.989, 5.178, 9.473], [-11.146, -4.558, 9.594], [-13.174, 0.396, 9.594], [-9.148, 7.82, 9.595], [-7.12, 2.866, 9.595], [-12.11, 6.608, 9.596], [-10.082, 1.654, 9.596], [-2.006, -0.817, 9.596], [-4.034, 4.137, 9.596], [-12.173, -1.861, 9.473], [-14.201, 3.093, 9.473], [-4.518, 2.408, 10.194], [-6.546, 7.362, 10.194], [-9.612, -2.408, 10.194], [-11.64, 2.546, 10.194], [-10.586, 0.067, 10.496], [-12.62, 5.024, 10.496], [-3.48, -0.044, 10.495], [-5.506, 4.913, 10.495], [-2.957, 4.339, 11.163], [-4.991, 9.292, 11.173], [-8.015, -0.39, 11.05], [-10.043, 4.57, 11.05], [-1.963, 2.086, 11.051], [-3.992, 7.042, 11.049], [-5.057, 0.83, 11.071], [-7.086, 5.786, 11.071], [-11.102, -1.663, 11.071], [-13.131, 3.295, 11.07], [-7.149, -2.692, 11.172], [-9.174, 2.264, 11.164], [-11.645, -3.373, 11.649], [-13.671, 1.585, 11.648], [-6.641, 1.67, 11.649], [-8.669, 6.629, 11.65], [-5.56, -0.734, 12.023], [-7.589, 4.223, 12.011], [-12.555, -0.897, 12.011], [-14.586, 4.058, 12.022], [-10.003, -1.458, 12.632], [-12.027, 3.498, 12.618], [-3.062, -1.214, 12.649], [-5.084, 3.749, 12.647], [-13.139, 6.146, 12.655], [-11.105, 1.195, 12.643], [-16.136, 4.95, 12.776], [-14.102, -0.006, 12.761], [-6.036, -2.456, 12.778], [-8.066, 2.502, 12.76], [-4.128, 1.456, 12.621], [-6.154, 6.409, 12.626], [-8.596, 0.78, 13.319], [-10.629, 5.733, 13.329], [-1.568, 0.842, 13.334], [-3.584, 5.803, 13.317], [-2.47, 3.357, 13.686], [-4.501, 8.305, 13.711], [-7.494, -1.647, 13.713], [-9.519, 3.304, 13.689], [-6.713, 2.751, 14.024], [-8.733, 7.681, 14.044], [-12.003, -2.05, 14.283], [-14.026, 2.868, 14.272], [-5.996, 0.514, 14.272], [-7.991, 5.422, 14.287], [-8.997, -0.797, 13.986], [-11.019, 4.146, 13.972], [-2.956, 1.708, 13.975], [-4.978, 6.645, 13.981], [-10.952, -4.166, 14.04], [-12.962, 0.771, 14.026], [-3.934, 0.946, 15.161], [-5.913, 5.814, 15.154], [-10.245, -0.859, 15.166], [-12.268, 4.04, 15.141], [-13.483, 7.691, 17.44], [-17.474, 8.208, 17.501], [-7.429, 10.272, 17.505], [-11.374, 10.572, 17.539], [-14.928, 10.943, 17.164], [-18.77, 11.46, 17.502], [-8.968, 13.685, 17.223], [-12.677, 13.834, 17.449], [-12.12, 4.527, 17.56], [-15.864, 4.977, 17.194], [-6.167, 7.082, 17.48], [-9.79, 7.4, 17.152], [-11.627, 6.676, 20.022], [-15.511, 7.013, 19.967], [-5.557, 9.13, 20.022], [-9.424, 9.455, 19.98], [-13.172, 9.866, 20.026], [-16.799, 10.341, 19.95], [-7.105, 12.45, 20.031], [-10.729, 12.758, 19.953], [-14.386, 13.101, 20.024], [-14.14, 3.696, 19.985], [-8.431, 15.65, 20.031], [-8.081, 6.124, 19.97], [-13.553, 7.783, 22.492], [-17.254, 8.196, 22.492], [-7.501, 10.26, 22.492], [-11.203, 10.673, 22.492], [-14.905, 11.086, 22.492], [-18.606, 11.499, 22.492], [-8.853, 13.563, 22.492], [-12.555, 13.976, 22.492], [-12.201, 4.48, 22.492], [-15.902, 4.893, 22.492], [-6.149, 6.957, 22.492], [-9.851, 7.37, 22.492], [-11.868, 6.544, 25.251], [-15.57, 6.957, 25.251], [-5.817, 9.022, 25.251], [-9.518, 9.434, 25.251], [-13.22, 9.847, 25.251], [-16.922, 10.26, 25.251], [-7.169, 12.324, 25.251], [-10.87, 12.737, 25.251], [-14.572, 13.15, 25.251], [-14.218, 3.654, 25.251], [-8.521, 15.627, 25.251], [-8.166, 6.132, 25.251]]}, "run_times": ["search of a film's placings with PET-MAD (168 atoms): 213 s on 16 vCPUs (AMD EPYC).", "r²SCAN+rVV10 relaxation of a slab, 5 runs (48 to 168 atoms): 86 to 1,030 s each on 16 vCPUs (AMD EPYC, Intel Xeon).", "r²SCAN+rVV10 levels of a slab (168 atoms): 106 s on 16 vCPUs (AMD EPYC)."]}